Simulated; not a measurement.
{"series": "Ir through monolayer h-BN with a single B vacancy, under biaxial tension", "what_changes": "the strain", "about": "These values are gathered from the members' own records, and the series may have further members that aren't given here. A pair of members is compared in the methods that have both. The methods disagree on it if two put it in opposite orders, each by more than any stated margin, and it's otherwise too close to tell if one is within that margin. Signs are counted likewise. A percentage is null where the mean size is within the margin. Agreement between methods doesn't show that they're right.", "quantities": [{"quantity": "the barrier for one neutral atom to pass through, from where it lands on the upper face (0 where it falls into the opening; a low one can hide a deep trap, as it leaves out the energy to get away), in eV", "methods_and_checks": ["Plane-wave PAW DFT in our DFT code, on a neutral, free-standing sheet. r²SCAN+rVV10 (in TaS₂ and NbS₂, rev-vdW-DF2) relaxed the minima and paths, which the learned potential PET-MAD-S 1.6 proposed, and the other functionals are single points at its structures. The barriers are unchecked, as we found no measured one for a metal's passage through a known opening. Against related measurements, mostly on supported sheets or bulk crystals, r²SCAN+rVV10 missed two of our marks. Taking a top under the free atom's energy plus 0.3 eV as passable, it gave 4 of 5 reported outcomes (3 of them inferred with DFT's help), but not the only one that was blocked, Au at bilayer silica. For K on graphene it gave a binding 46% (0.46 eV) stronger, and a height just over 7% lower, than those on graphite, against marks of 25% and 7%. It met our marks on 6 bond lengths in graphene's holes (1.2% off on average; 4 are EXAFS fits of N-doped carbon powders) and on adatoms' sites and magnetism (5 of 6 right, but not Co's site). The search can miss a lower path or minimum. A second one, with other random starts and twice the effort, moved 5 of 58 random cases' barriers by over 0.1 eV: one down by 0.4 eV (53%), and four up by 8 to 14%. Another learned potential led DFT to a barrier over 0.1 eV lower in 2 of 27 (by 4 to 5%), and to such a deeper minimum in 1 of 28 (by 7% of its binding). Cells about twice as large moved 10 barriers by 0.05 eV on average (1.5% of their mean, but 45% of the smallest), and their binding energies by up to 7%, though the cases that depend most on the k-mesh weren't among them. In 4 cases VASP, on the same structures, differed by up to 0.02 eV in the barrier (at most 8%) and up to 0.13 eV in the binding energy (29% of that one)."], "members": [{"member": "0%", "note": "In r²SCAN+rVV10 the opening holds the atom 8.2 eV more tightly than the perfect sheet does, so getting away costs more than passing.", "r²SCAN+rVV10": 2.18, "HSE06+rVV10": 2.3, "rev-vdW-DF2": 2.12, "RPBE": 2.23}, {"member": "2%", "note": "In r²SCAN+rVV10 the opening holds the atom 8.1 eV more tightly than the perfect sheet does, so getting away costs more than passing.", "r²SCAN+rVV10": 1.69, "HSE06+rVV10": 1.75, "rev-vdW-DF2": 1.68, "RPBE": 1.91}, {"member": "4%", "note": "In r²SCAN+rVV10 the opening holds the atom 8.1 eV more tightly than the perfect sheet does, so getting away costs more than passing.", "r²SCAN+rVV10": 1.12, "HSE06+rVV10": 1.17, "rev-vdW-DF2": 1.1, "RPBE": 1.3}, {"member": "6%", "note": "In r²SCAN+rVV10 the opening holds the atom 8.0 eV more tightly than the perfect sheet does, so getting away costs more than passing.", "r²SCAN+rVV10": 0.77, "HSE06+rVV10": 0.82, "rev-vdW-DF2": 0.73, "RPBE": 0.87}], "agreement": {"margin": 0.1, "all methods": {"on_each_member's_sign": {"agree": 4, "disagree": 0}, "on_each_pair's_order": {"agree": 6, "disagree": 0}}, "HSE06+rVV10 against r²SCAN+rVV10": {"on_each_member's_sign": {"agree": 4, "disagree": 0}, "on_each_pair's_order": {"agree": 6, "disagree": 0}, "mean_difference": 0.07, "mean_absolute_difference_as_percent_of_the_mean_size": 4.9, "mean_absolute_difference_in_changes_between_members_as_percent_of_their_mean_size": 4.6}, "rev-vdW-DF2 against r²SCAN+rVV10": {"on_each_member's_sign": {"agree": 4, "disagree": 0}, "on_each_pair's_order": {"agree": 6, "disagree": 0}, "mean_difference": -0.0325, "mean_absolute_difference_as_percent_of_the_mean_size": 2.3, "mean_absolute_difference_in_changes_between_members_as_percent_of_their_mean_size": 3.5}, "RPBE against r²SCAN+rVV10": {"on_each_member's_sign": {"agree": 4, "disagree": 0}, "on_each_pair's_order": {"agree": 6, "disagree": 0}, "mean_difference": 0.137, "mean_absolute_difference_as_percent_of_the_mean_size": 9.5, "mean_absolute_difference_in_changes_between_members_as_percent_of_their_mean_size": 12.3}}}, {"quantity": "the atom's binding energy in the deepest minimum that was found at the opening with the sheet's atoms in their places, from the free atom (positive where it binds), in eV", "methods_and_checks": ["Plane-wave PAW DFT in our DFT code, on a neutral, free-standing sheet. r²SCAN+rVV10 (in TaS₂ and NbS₂, rev-vdW-DF2) relaxed the minima and paths, which the learned potential PET-MAD-S 1.6 proposed, and the other functionals are single points at its structures. The barriers are unchecked, as we found no measured one for a metal's passage through a known opening. Against related measurements, mostly on supported sheets or bulk crystals, r²SCAN+rVV10 missed two of our marks. Taking a top under the free atom's energy plus 0.3 eV as passable, it gave 4 of 5 reported outcomes (3 of them inferred with DFT's help), but not the only one that was blocked, Au at bilayer silica. For K on graphene it gave a binding 46% (0.46 eV) stronger, and a height just over 7% lower, than those on graphite, against marks of 25% and 7%. It met our marks on 6 bond lengths in graphene's holes (1.2% off on average; 4 are EXAFS fits of N-doped carbon powders) and on adatoms' sites and magnetism (5 of 6 right, but not Co's site). The search can miss a lower path or minimum. A second one, with other random starts and twice the effort, moved 5 of 58 random cases' barriers by over 0.1 eV: one down by 0.4 eV (53%), and four up by 8 to 14%. Another learned potential led DFT to a barrier over 0.1 eV lower in 2 of 27 (by 4 to 5%), and to such a deeper minimum in 1 of 28 (by 7% of its binding). Cells about twice as large moved 10 barriers by 0.05 eV on average (1.5% of their mean, but 45% of the smallest), and their binding energies by up to 7%, though the cases that depend most on the k-mesh weren't among them. In 4 cases VASP, on the same structures, differed by up to 0.02 eV in the barrier (at most 8%) and up to 0.13 eV in the binding energy (29% of that one)."], "members": [{"member": "0%", "r²SCAN+rVV10": 9.24, "HSE06+rVV10": 9.48, "rev-vdW-DF2": 9.65, "RPBE": 8.62}, {"member": "2%", "r²SCAN+rVV10": 9.25, "HSE06+rVV10": 9.48, "rev-vdW-DF2": 9.68, "RPBE": 8.49}, {"member": "4%", "r²SCAN+rVV10": 9.4, "HSE06+rVV10": 9.58, "rev-vdW-DF2": 9.85, "RPBE": 8.61}, {"member": "6%", "r²SCAN+rVV10": 9.49, "HSE06+rVV10": 9.6, "rev-vdW-DF2": 9.97, "RPBE": 8.72}], "agreement": {"margin": 0.1, "all methods": {"on_each_member's_sign": {"agree": 4, "disagree": 0}, "on_each_pair's_order": {"agree": 1, "disagree": 0, "too_close_to_tell": 5}}, "HSE06+rVV10 against r²SCAN+rVV10": {"on_each_member's_sign": {"agree": 4, "disagree": 0}, "on_each_pair's_order": {"agree": 2, "disagree": 0, "too_close_to_tell": 4}, "mean_difference": 0.19, "mean_absolute_difference_as_percent_of_the_mean_size": 2.0, "mean_absolute_difference_in_changes_between_members_as_percent_of_their_mean_size": 48.9}, "rev-vdW-DF2 against r²SCAN+rVV10": {"on_each_member's_sign": {"agree": 4, "disagree": 0}, "on_each_pair's_order": {"agree": 4, "disagree": 0, "too_close_to_tell": 2}, "mean_difference": 0.442, "mean_absolute_difference_as_percent_of_the_mean_size": 4.7, "mean_absolute_difference_in_changes_between_members_as_percent_of_their_mean_size": 25.6}, "RPBE against r²SCAN+rVV10": {"on_each_member's_sign": {"agree": 4, "disagree": 0}, "on_each_pair's_order": {"agree": 2, "disagree": 0, "too_close_to_tell": 4}, "mean_difference": -0.735, "mean_absolute_difference_as_percent_of_the_mean_size": 7.9, "mean_absolute_difference_in_changes_between_members_as_percent_of_their_mean_size": 57.8}}}]}